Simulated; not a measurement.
{"fragment": "TiI4", "formula": "TiI4", "face": "Al₃Ti(110)", "about": "Part of a network of reactions for the thermal atomic layer deposition of Al3Ti on itself. The slab was cut from the crystal at rev-vdW-DF2's lattice (a = 3.833, c = 8.610 Å), and is 8.1 Å thick, with its lowest 57% of atoms held and Al outermost. In rev-vdW-DF2 it had the lowest surface energy of 23 endings of 9 low-index faces that aren't polar, each in its smallest cell, at chemical potentials midway between those of the film's equilibria with its two neighbouring solids. In rev-vdW-DF2's tests of this slab with Cl, CO and an adatom, a finer k-mesh than the energies' moved an energy of adsorption by up to 0.03 eV (1.9%), a wider cell (where the site was the same) by 0.007 eV (0.5%), and more held layers by 0.07 eV (4.5%), where the percentages are of those energies' mean size.", "method": "Plane-wave PAW DFT. rev-vdW-DF2 made the structures and vibrations, from starts that learned potentials proposed, and r²SCAN+rVV10, optB88-vdW and RPBE are single points on those structures. optB88-vdW is close kin to rev-vdW-DF2, so their agreement shows little, and RPBE has no dispersion, so it binds large fragments too weakly. A star marks what is adsorbed. Each fragment is alone in its cell on a clean face, where a film that grows is crowded and rough. Energies are electronic, with no zero-point energy unless they say so. The slab is Al66Ti18, with its lowest 48 atoms held, in a cell of 1.40 nm² by 25 Å, with a dipole correction. Its k-mesh is 2×2 shifted for structures and 3×3 shifted for energies, which are extrapolated from a Gaussian smearing of 0.2 eV. Each energy had a search for lower electronic states. rev-vdW-DF2's also tested for a magnet, and the other methods have spin only where it found one. Free molecules and solids were relaxed in rev-vdW-DF2 too, in cells and meshes of their own, and each method has one cutoff for them and the slab. Atoms count as bonded within 1.22 times the sum of their covalent radii plus 0.1 Å, and hollows of different stacking aren't told apart. Wavenumbers are with the slab held still, so by the reduced mass the stretch of a bond to one of its atoms is too low, by up to about half where that atom is much the lighter.", "search": "The learned potential PET-MAD relaxed 64 starts, which were made by bringing the free molecule down onto the face, and as that could put its centre on the slab, 48 more that were docked. It then tried 32 changes to the lowest. Another learned potential relaxed 96 more starts. DFT relaxed 5 of the proposed structures.", "known_errors": ["Against 9 binding energies of H, O and small molecules on Ru, Rh and Ir, derived from measurements, the mean absolute error was 0.33 eV (29% of the mean size) in rev-vdW-DF2, 0.49 (43%) in r²SCAN+rVV10, 0.33 (29%) in optB88-vdW and 0.29 (25%) in RPBE. In rev-vdW-DF2, all of them were too strong. RPBE's error is mostly that of NH₃ and two alkanes, which it binds too weakly or not at all. In rev-vdW-DF2, 7 differences between them of over 0.2 eV (0.61 on average) were 25% off, and 100% had the right sign. So rev-vdW-DF2 missed our pass mark (0.2 eV and 25%, with differences under 50% off and 85% right in sign). Trends between faces are barely tested. No measured case had a halogen, a precursor or a large ligand, or was on Mo or a compound.", "In all 26 whole reactions that were checked against tabulated enthalpies (of metal halides, carbonyls and RuO₄), all four methods put the way from the gaseous precursor to the film too far uphill, by a mean 1.6 to 1.9 eV a molecule (47% to 57% of the mean size). Their spread doesn't show this error, and how it's shared among the steps is unknown.", "A random 75 early fragments were searched again, about three times as hard and from another seed. In rev-vdW-DF2 that found a state over 0.1 eV lower (3% of a mean formation energy) in 6 of them, by at most 0.8 eV. The larger ones among them had had about 50 to 65 starts on PET-MAD, where later ones have 112."], "adsorption_energy_eV": {"reaction": "TiI4(g) → TiI4*", "rev-vdW-DF2": -2.44, "r²SCAN+rVV10": -2.67, "optB88-vdW": -2.42, "RPBE": -1.05, "range": "1.62 eV, 76% of their mean size (0.25 eV without RPBE)", "signs": "agree"}, "formation_energy_eV": {"reaction": "Ti(solid) + 4 HI(g) → TiI4* + 2 H2(g)", "rev-vdW-DF2": -6.93, "r²SCAN+rVV10": -7.44, "optB88-vdW": -7.16, "RPBE": -5.42, "range": "2.02 eV, 30% of their mean size (0.51 eV without RPBE)", "signs": "agree"}, "desorption": {"about": "Whole, by detailed balance with an ideal gas, assuming that every collision sticks with no barrier, on 15 sites a nm². It may react sooner. The adsorbate's atoms vibrate harmonically on a rigid slab, with imaginary modes and those under 50 cm⁻¹ raised to that, which understates the entropy of what is loosely bound.", "°C": [200, 300, 400], "rev-vdW-DF2_zero_point_change_on_adsorbing_eV": 0.0, "free_energy_of_adsorption_at_10_Pa_eV": {"rev-vdW-DF2": [-1.05, -0.77, -0.5], "r²SCAN+rVV10": [-1.28, -1.01, -0.73], "optB88-vdW": [-1.03, -0.75, -0.48], "RPBE": [0.34, 0.61, 0.89]}, "log10_rate_constant_per_s": {"rev-vdW-DF2": [-7.6, -3.3, -0.3], "r²SCAN+rVV10": [-10.1, -5.4, -2.0], "optB88-vdW": [-7.4, -3.1, -0.1], "RPBE": [7.1, 8.9, 10.1], "range": [17.2, 14.3, 12.1], "range_without_RPBE": [2.7, 2.3, 1.9]}}, "in_rev-vdW-DF2": {"bonded": "Ti to 4 Al and 1 Ti; I to 1 Al (×4)", "bonds_to_the_slab_Å": {"Ti1–Ti(s)": [2.85], "Ti1–Al(s)": [3.04, 3.04, 3.04, 3.04], "I2–Al(s)": [2.73], "I3–Al(s)": [2.73], "I4–Al(s)": [2.73], "I5–Al(s)": [2.73]}, "own_bonds_Å": {"Ti1–I2": 2.87, "Ti1–I3": 2.87, "Ti1–I4": 2.87, "Ti1–I5": 2.87}, "bader_charge_e": -1.38, "bader_charges_e": {"Ti1": 1.11, "I2": -0.62, "I3": -0.62, "I4": -0.62, "I5": -0.62}, "work_function_eV": {"clean": 4.3, "with_it": 4.51}, "d_band_centre_of_the_bonded_atoms_when_clean_eV": 1.23, "moment_of_the_cell_μB": 0.56, "largest_move_of_a_slab_atom_Å": 0.09, "wavenumbers_cm-1": "14 21 31 49 73 74 76 84 92 93 97 100 172 194 197", "poses_and_their_eV_above_it_on_the_structures_mesh": [["Ti to 4 Al and 1 Ti; I to 1 Al (×4)", 0.0], ["Ti to 5 Al; I to 1 Al (×2); I to 2 Al and 1 Ti (×2)", 0.38], ["Ti to 4 Al and 1 Ti; I to 2 Al (×2)", 0.39], ["Ti to 5 Al; I to 2 Al (×2); I to 1 Al (×2)", 0.41], ["Ti to 5 Al; I to 1 Al (×4)", 0.41]], "structure_Å": "Ti1 0.00 0.00 1.66; I2 1.89 -1.89 2.71; I3 -1.89 1.89 2.71; I4 1.89 1.89 2.71; I5 -1.89 -1.89 2.71; Ti(s) 0.00 0.00 -1.19; Al(s) -1.37 -2.17 0.05; Al(s) 1.37 2.17 0.05; Al(s) 1.37 -2.17 0.05; Al(s) -1.37 2.17 0.05"}, "doubts": ["Some of these results are doubtful; see the notes after them."], "notes_on_the_results": {"doubts": ["It has a moment in r²SCAN+rVV10 that differs from rev-vdW-DF2's by over 2 μB, so that energy may include the slab's own magnetism."]}, "run_times": ["a search for a fragment's poses with the learned potential PET-MAD (89 atoms): 531 s on 16 vCPUs (AMD EPYC).", "relaxations with a learned potential, and not DFT (89 atoms): 12 s on one shared H100.", "rev-vdW-DF2 relaxation of a slab, 6 runs (84 to 89 atoms): 22 to 507 s each on 16 vCPUs (AMD EPYC, Intel Xeon).", "rev-vdW-DF2 single point on a slab, with a search for lower electronic states, 3 runs (84 to 89 atoms): 16 to 606 s each on 16 vCPUs (AMD EPYC, Intel Xeon).", "r²SCAN+rVV10 single point on a slab, with a search for lower electronic states, 2 runs (84 to 89 atoms): 87 to 755 s each on 16 vCPUs (AMD EPYC).", "optB88-vdW single point on a slab, with a search for lower electronic states, 2 runs (84 to 89 atoms): 23 to 150 s each on 16 vCPUs (AMD EPYC).", "RPBE single point on a slab, with a search for lower electronic states, 2 runs (84 to 89 atoms): 21 to 116 s each on 16 vCPUs (AMD EPYC).", "rev-vdW-DF2 force constants of an adsorbate by finite differences in the DFT code (89 atoms): 1,427 s on 16 vCPUs (Intel Xeon)."]}